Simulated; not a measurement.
{"formula": "NbZn13", "space_group": "C2/m", "property": "plasma frequency and Fermi velocity", "method": {"name": "r²SCAN", "program": "The DFT code and BoltzTraP2 26.3.1", "known_error": "In our tests on 28 metals, its plasma frequencies missed the measured ones by 13% in the median and were mostly too high, most of all in the magnets Fe and FeSn, at 1.7 and 2.6 times the measured."}, "notes": ["BoltzTraP2 interpolated the bands from 2001 irreducible k-points. The sums over the Fermi surface are at 300 K, without spin–orbit coupling. The plasma frequency is Drude's, unscreened. All electrons are taken to have one mean free path λ, which isn't calculated. Correlations that make electrons heavier are left out."], "values": {"plasma_frequency_eV": 3.45, "rms_fermi_velocity_1e5_m_per_s": 6.89, "resistivity_times_mean_free_path_1e-16_ohm_m2": 32.0, "lowest_plasma_frequency_eV": 2.91, "highest_plasma_frequency_eV": 4.2, "resistivity_times_mean_free_path_along_best_axis_1e-16_ohm_m2": 22.1, "resistivity_times_mean_free_path_along_worst_axis_1e-16_ohm_m2": 42.3}, "structure": {"cell": {"a": 10.43, "b": 7.867, "c": 5.368, "beta": 100.53}, "sites": [["Nb", "2a", 0, 0, 0], ["Zn", "2c", 0, 0, 0.5], ["Zn", "4i", 0.2377, 0, 0.8782], ["Zn", "4i", 0.3773, 0, 0.5279], ["Zn", "8j", 0.0744, 0.2918, 0.8066], ["Zn", "8j", 0.1746, 0.1943, 0.3038]], "relaxed_in": "r²SCAN", "starting_structure": "a calculated one from the Open Quantum Materials Database"}, "ground_state": {"method": "r²SCAN", "program": "dft", "energy_above_hull_meV_per_atom": 69, "magnetic_order": "none"}, "notes_on_the_results": {"notes": ["The plasma frequency is 4.20 eV at 27° from [101], 3.10 along b and 2.91 at 9° from [10−1], with a root mean square of 3.45. On their own k-mesh, these sums have 0.15 states per eV and atom at the Fermi level.", "The resistivity times λ is 22.1 × 10⁻¹⁶ Ω m² at 30° from [101], 40.4 along b and 42.3 at 6° from [10−1], with a harmonic mean of 32.0."]}, "run_times": {"this_property": ["r²SCAN single point with band energies, 7 runs (14 atoms, 216 k-points): from 17 s (bands at 114 k-points) to 66 s (bands at 2,001 k-points) on 16 vCPUs (AMD EPYC), summing to 3.8 min.", "BoltzTraP2, band interpolation and Boltzmann transport, 4 runs (14 atoms, 5 bands): from 5 s (114 irreducible k-points) to 21 s (2,001 irreducible k-points) on 4 vCPUs (AMD EPYC), summing to 40 s.", "Together these used 63 vCPU-minutes."]}}